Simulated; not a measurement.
{"formula": "Fe2CrCl8", "space_group": "Cm", "property": "Bader charges", "method": {"name": "r²SCAN+U+rVV10 (U = 2.5 eV on Fe and 1 eV on Cr), with Bader's analysis of the density", "program": "our DFT code", "known_error": "In our tests on over 100 crystals, our DFT code's and VASP's mean charges of an element differed by 0.01 e in the median, and by about 0.3 e at most, in perchlorates, where our DFT code's match a calculation with all the electrons."}, "notes": ["Sites are numbered by element in the order of the structure's list, and are given only where an element's atoms differ by 0.05 e or more.", "A Bader charge is not an oxidation state: in a salt it's usually smaller, and in an alloy it also counts how the atoms share the space.", "Our own script averages the atoms' charges, and gives any maximum of the density on a bond between two like atoms of a non-metal or metalloid to those atoms.", "The remaining notes are on the crystal's structure and ground state.", "In our tests on five chlorides and bromides, the gap in r²SCAN with a U was up to 1.5 eV too narrow.", "r²SCAN+U+rVV10 can choose the wrong magnetic order, or give one to a crystal that really has none.", "With a U, an order of the d orbitals can distort a crystal far more than it really does."], "caution": "The crystal's structure or ground state is in some doubt; see the notes after the results.", "values": {"mean_charges_e": {"Fe": 1.46, "Cr": 1.64, "Cl": -0.57}, "charges_of_unlike_sites_e": {"Fe1": 1.61, "Fe2": 1.32, "Cl1": -0.61, "Cl2": -0.65, "Cl3": -0.5, "Cl4": -0.56, "Cl5": -0.54, "Cl6": -0.59}, "mean_basin_volumes_Å3": {"Fe": 12.0, "Cr": 9.2, "Cl": 30.0}}, "structure": {"cell": {"a": 13.233, "b": 6.968, "c": 5.962, "beta": 90.12}, "sites": [["Fe", "2a", 0, 0, 0], ["Fe", "2a", 0.3252, 0, 0.1641], ["Cr", "2a", 0.1583, 0, 0.5754], ["Cl", "2a", 0.31, 0, 0.7773], ["Cl", "2a", 0.4849, 0, 0.2653], ["Cl", "2a", 0.8441, 0, 0.9026], ["Cl", "2a", 0.9994, 0, 0.3765], ["Cl", "4b", 0.086, 0.2363, 0.8214], ["Cl", "4b", 0.2234, 0.2355, 0.3433]], "relaxed_in": "r²SCAN+U+rVV10 (U = 2.5 eV on Fe and 1 eV on Cr)", "starting_structure": "a calculated one from the Alexandria database"}, "ground_state": {"method": "r²SCAN+U+rVV10", "program": "our DFT code", "energy_above_hull_meV_per_atom": 114, "magnetic_order": "ferrimagnetic", "kind_of_order_is_decided_in_this_method": false}, "notes_on_the_results": {"notes": ["The remaining notes are on the crystal's structure and ground state.", "The crystal's relaxation began in space group C2/m with 11 atoms in the primitive cell, and didn't keep that symmetry.", "The magnetic order is undecided, since the order that was lowest in rougher runs has no final run on this structure.", "The pattern of the opposed spins is in doubt, since the order that was lowest in rougher runs seems to lack a change of structure by which the ground state gained."]}, "run_times": {"this_property": ["Our DFT code, r²SCAN+U+rVV10 single point with Bader charges (11 atoms, 160 k-points, spin-polarised): 87 s on 16 vCPUs (Intel Xeon)."]}}